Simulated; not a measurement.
{"formula": "Pu2Br4F", "space_group": "R-3m", "property": "band gap", "method": {"name": "HSE06, without phonons or spin–orbit coupling", "program": "dft"}, "notes": ["HSE06 exaggerates a metal's splitting of the spins, and can make a half-metal of one that really has no such gap, or no moments.", "The calculation keeps the crystal's symmetry, so it could miss a gap that needs orbitals or charges to order, or atoms to pair.", "The remaining notes are on the crystal's structure and ground state.", "A partly filled 5f shell has several states in r²SCAN, and a calculation can end in one that is up to 0.1 eV per atom above the lowest, with another gap and another ranking of the magnetic orders. In our tests, r²SCAN's volumes for metals with moments on plutonium ran from 6% too small to 10% too large.", "The ground state's moments on plutonium are the spins alone, without the orbital moments that spin–orbit coupling brings. The real moments on plutonium, and their order, may be quite different, and in many such metals they vanish.", "DFT can miss strong correlation in the 5f bands of plutonium, so the real states at the Fermi level may be quite different.", "Without a U, r²SCAN+rVV10 can turn an insulating oxide or halide with moments into a metal.", "r²SCAN+rVV10 can give a metal moments that are too large, or that the real one lacks, and can choose the wrong order."], "caution": "Some of these results are doubtful; see the notes after them.", "structure": {"cell": {"a": 5.087, "c": 26.364}, "sites": [["Pu", "6c", 0, 0, 0.0852], ["Br", "6c", 0, 0, 0.2052], ["Br", "6c", 0, 0, 0.3844], ["F", "3a", 0, 0, 0]], "relaxed_in": "r²SCAN+rVV10", "starting_structure": "a calculated one from the Alexandria database"}, "values": {"band_gap_eV": 0.0, "gap_of_one_spin_eV": 5.8}, "ground_state": {"method": "r²SCAN+rVV10", "program": "dft", "energy_above_hull_meV_per_atom": 25, "band_gap_eV": 0.0, "band_gap_with_spin_orbit_eV": 0.0, "magnetic_order": "ferromagnetic"}, "notes_on_the_results": {"notes": ["The bands touch, cross or nearly do, so any gap is under 0.05 eV.", "The band edges aren't followed once the gap has closed, so how far the bands overlap or have crossed is unknown.", "It is a half-metal in HSE06: the minority spin has a gap of 5.80 eV, with the Fermi level about 3.9 eV above the gap's lower edge.", "In r²SCAN+rVV10 it is a half-metal too."], "on_the_method": {"known_error": "In our tests HSE06 and r²SCAN disagreed on which magnets are half-metals, as on Co₂MnSi and Co₂FeSi, and we have no test of one spin's gap against measurement."}}, "run_times": {"this_property": ["HSE06 single point with band energies, 2 runs (7 atoms, 81 k-points, bands at 6 k-points, spin-polarised): 2.9 to 4.3 min each on 16 vCPUs (Intel Xeon).", "PBEsol+U single point, 3 runs (7 atoms, 16 k-points, spin-polarised): 7 to 8 s each on 4 vCPUs (Intel Xeon), summing to 22 s.", "PBEsol+U search for the lowest filling of the orbitals (7 atoms, 16 k-points, spin-polarised, light settings): 14 s on 4 vCPUs (AMD EPYC).", "Together these used 1.9 vCPU-hours."]}}